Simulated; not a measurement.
{"material": "amorphous Ta₅₈Zr₄₂ oxide", "nominal_atomic_percent": {"O": 69.6, "Ta": 17.63, "Zr": 12.77}, "how_its_cells_were_made": "The learned potential PET-MAD-S 1.6 cooled 6 melts of about 102 atoms (starting temperature 4000 to 4500 K) at 89 to 98 K/ps, with its pressure corrected to DFT's, to 45% of their starting temperature, and then to 300 K in a few ps. VASP, in r²SCAN+rVV10 without spin, then relaxed each glass's atoms and volume at 0 K. Springs kept the hot anions from pairing. So fast a quench leaves more disorder than a real glass has, and the composition may really crystallise or unmix.", "cell": "Number 6 of 6. One cell's values scatter about the glass's.", "atoms_in_the_cell": {"O": 71, "Ta": 18, "Zr": 13}, "structure": {"method": "A learned potential's quench, last relaxed in r²SCAN+rVV10 by our DFT code.", "cubic_cell_side_angstrom": 10.993, "positions_angstrom": {"O": [[4.93, 4.83, 10.69], [6.2, 0.81, 6.27], [7.47, 4.38, 1.6], [10.05, 3.88, 10.05], [0.68, 4.11, 3.97], [9.98, 4.39, 1.58], [8.54, 9.82, 8.48], [5.2, 5.62, 8.13], [9.65, 9.93, 0.64], [3.79, 9.7, 5.26], [4.88, 3.79, 6.66], [2.02, 8.85, 9.9], [4.38, 9.72, 8.18], [7.11, 2.99, 9.87], [6.99, 9.48, 3.13], [1.46, 9.19, 7.46], [4.55, 5.47, 4.31], [4.59, 3.77, 2.13], [6.64, 8.13, 9.17], [7.17, 0.94, 3.89], [10.24, 8.26, 9.69], [6.67, 3.4, 4.51], [0.85, 8.17, 1.02], [8.76, 7.61, 4.72], [10.87, 9.12, 5.16], [9.12, 1.31, 10.21], [4.58, 10.53, 2.77], [0.35, 1.45, 3.79], [1.87, 7.71, 3.87], [2.22, 10.64, 3.25], [5.76, 7.34, 0.59], [2.4, 2.16, 2.58], [1.15, 6.17, 10.11], [9.6, 1.83, 1.77], [4.18, 1.31, 4.62], [10.93, 1.71, 7.91], [2.03, 2.71, 5.81], [3.78, 7.23, 9.68], [6.99, 6.53, 2.94], [3.88, 2.04, 0.32], [1.4, 0.05, 0.54], [0.08, 10.56, 9.11], [4.95, 2.63, 8.8], [6.52, 9.24, 5.81], [0.26, 6.28, 5.66], [3.77, 7.36, 6.83], [2.68, 5.07, 6.4], [6.53, 6.45, 5.72], [7.06, 1.54, 1.01], [9.53, 10.42, 3.39], [2.81, 3.88, 9.65], [8.8, 5.12, 4.07], [9.23, 1.55, 5.21], [4.73, 10.65, 0.27], [4.98, 8.11, 3.53], [6.49, 0.24, 9.07], [3.37, 8.62, 1.48], [9.23, 7.13, 7.27], [8.54, 6.98, 0.71], [8.12, 1.76, 7.51], [2.67, 1.21, 8.09], [10.04, 4.14, 6.33], [7.21, 5.44, 9.45], [1.11, 4.03, 7.93], [10.33, 6.93, 2.68], [2.87, 5.78, 1.16], [1.41, 3.6, 0.62], [1.36, 0.23, 5.68], [10.09, 10.64, 6.79], [7.49, 4.03, 6.88], [7.23, 9.81, 0.62]], "Ta": [[7.45, 2.06, 5.6], [4.49, 5.64, 6.15], [3.49, 3.98, 0.62], [3.11, 8.44, 8.21], [0.35, 9.64, 10.87], [10.42, 0.13, 4.82], [1.16, 0.31, 7.6], [6.34, 3.97, 8.38], [2.39, 1.42, 4.36], [9.29, 0.77, 8.5], [8.82, 5.77, 2.22], [6.94, 7.86, 4.4], [3.26, 9.01, 3.68], [0.04, 7.51, 4.29], [2.4, 7.39, 0.3], [5.7, 6.46, 9.94], [0.83, 4.38, 9.81], [0.81, 4.36, 5.85]], "Zr": [[5.54, 9.11, 1.53], [3.17, 0.41, 1.38], [8.65, 5.62, 6.01], [8.36, 8.51, 10.52], [8.61, 3.05, 0.36], [6.02, 4.62, 3.14], [8.24, 0.14, 1.98], [5.72, 1.41, 10.44], [0.3, 2.96, 2.34], [5.66, 10.78, 4.57], [10.24, 8.71, 7.7], [3.18, 3.19, 7.74], [6.43, 9.75, 7.88]]}}, "density": {"method": "The volume that VASP's r²SCAN+rVV10 gave after the learned potential's quench.", "known_error": "It was 4% from the measured density (root mean square) in 45 oxide glasses and dense films.", "g_per_cm3": 6.97}, "thermal_conductivity": {"method": "Calculated by the harmonic theory of Allen and Feldman, in r²SCAN+rVV10 without spin, by our plane-wave PAW DFT code. That relaxed the cell's atoms again at its volume, to 0.003 eV/Å, and found its force constants by perturbation theory, at 500 eV and Γ. They were interpolated to 4×4×4 wavevectors, with the long-ranged forces of the Born charges. A mode's diffusivity sums its couplings to the others by the heat flux, and we gave that sum's delta function a Gaussian's standard deviation of 1.1 meV, which is four spacings of the lower half of the modes. The modes have Bose–Einstein statistics, and the structure is frozen at every temperature. Anharmonicity, the long free paths of sound waves, any electrons' heat and a film's interfaces are left out.", "known_error": "It usually reads low, and it failed its check on films. For about 55 bulk oxide glasses at room temperature, it gave a median 0.8 of the measured value, and 0.65 to 1.1 for eight in ten. About a quarter of those were measured as diffusivities, which we multiplied by our own heat capacities. For 19 oxide and nitride films the median was 0.8 too, but that range was 0.5 to 1.6, and it predicted the changes between one laboratory's films no better than assuming none. In–Zn and In–Ga–Zn oxides read 0.45 to 0.75, and no oxide of Hf or Zr could be checked. Other temperatures are nearly unchecked, and the cold values can be much lower still, as Si₃N₄'s was at 100 K.", "at_300_k_w_per_m_k": 0.841, "along_x_y_and_z_at_300_k_w_per_m_k": [0.854, 0.865, 0.805], "by_temperature_w_per_m_k": {"100 K": 0.408, "150 K": 0.569, "200 K": 0.688, "250 K": 0.777, "300 K": 0.841, "400 K": 0.925, "500 K": 0.973, "600 K": 1.0}}, "dielectric_response": {"method": "Perturbation theory in r²SCAN+rVV10 by our DFT code, on a shifted 2×2×2 mesh, with the ions' part from the harmonic modes at Γ. One soft mode can dominate that part in a cell.", "known_error": "These weren't themselves checked against measurements. In 356 oxide cells both constants were a median 2% above those of a method in VASP, whose static constant erred by about 25% against measured oxides. That one was 1.6 to 1.8 times too high for five of nine films with much La or Zr, and only 0.4 to 0.6 of the four highest measured constants, those of Nb₂O₅, SrTa₂O₆, LaLuO₃ and a bismuth borate.", "electronic_dielectric_constant": 4.53, "static_dielectric_constant": 22.9, "mean_born_charges_e": {"O": -2.52, "Ta": 6.04, "Zr": 5.38}}, "run_times": ["r²SCAN+rVV10 relaxation, perturbation theory with a field and Allen–Feldman sums in our DFT code (102 atoms): 574 s on 16 vCPUs (AMD EPYC)."]}